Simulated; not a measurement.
{"formula": "La3Mn2Si2N3", "space_group": "I4/mmm", "property": "magnetic moments under pressure", "method": {"name": "r²SCAN, from cells of slightly less and more volume with the shape and atoms relaxed, at 0 K", "program": "dft", "known_error": "In our tests of r²SCAN on three strongly magnetic metals, the net moment's fall with pressure was within 12% of the measured one in two of them, but three times too small in YFe₂, and in 29 crystals whose d ln m/d ln V was 1 or more, another meta-GGA found no magnetic order in half, and typically differed by a factor of two in the rest."}, "notes": ["The remaining notes are on the crystal's structure and ground state.", "r²SCAN can give a metal moments that are too large, or that the real one lacks, and can choose the wrong order."], "caution": "The crystal's structure or ground state is in some doubt; see the notes after the results.", "structure": {"cell": {"a": 3.826, "c": 22.809}, "sites": [["La", "2a", 0, 0, 0], ["La", "4e", 0, 0, 0.3844], ["Mn", "4d", 0, 0.5, 0.25], ["Si", "4e", 0, 0, 0.1857], ["N", "2b", 0, 0, 0.5], ["N", "4e", 0, 0, 0.1084]], "relaxed_in": "r²SCAN", "starting_structure": "a guess, made by putting other elements into another crystal's structure, and relaxing or resizing it with learned potentials"}, "values": {"log_moment_slope_with_log_volume": 1.93, "hydrostatic_bulk_modulus_GPa": 113}, "ground_state": {"method": "r²SCAN", "program": "dft", "energy_above_hull_meV_per_atom": 18, "magnetic_order": "antiferromagnetic"}, "notes_on_the_results": {"notes": ["With 2% less and more volume (steps of 0.02 in ln V), and the shape and atoms relaxed, in the same magnetic order, the pressure changes by +2.39 and −2.14 GPa, which is a bulk modulus of 113 GPa. Each 1% of volume changes a by 0.39% and c by 0.22%.", "The integral of the spin density's size, which is 0.67 μB per atom, changes by −3.84% when squeezed and by +3.88% when stretched, so d ln m/d ln V is 1.93.", "The remaining notes are on the crystal's structure and ground state.", "In its magnetic order, a distortion strains the crystal by up to 1.4% and shifts atoms by up to 0.09 Å, which is averaged out in the structure that is given.", "The ground state's bands, in r²SCAN, touch or overlap only slightly, and that functional can close a real gap."]}, "run_times": {"this_property": ["r²SCAN relaxation in a fixed cell, 7 runs (20 atoms, 320 k-points, spin-polarised): from 60 s (2 steps) to 97 s (5 steps) on 16 vCPUs (AMD EPYC), summing to 9.1 min."]}}